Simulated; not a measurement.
{"formula": "LaAuGa", "space_group": "Imm2", "property": "electric field gradients and quadrupole couplings", "method": {"name": "r²SCAN", "program": "dft", "known_error": "These runs use's own PAW data, which differ from the ground state's."}, "notes": ["The gradients are for atoms at rest. Vzz is the tensor's principal value of largest size. A coupling is the size of eQVzz/h, for the isotope's tabulated quadrupole moment Q (Stone, IAEA, INDC(NDS)-0833, 2021). A site's number counts its element's sites in the structure's order.", "Spin–orbit coupling is left out, which can move the gradients at and beside Au. In our tests it moved some heavy elements' by next to nothing, and Bi's in Bi₂Se₃ by over half."], "caution": "Some of these results are doubtful; see the notes after them.", "values": {"sites": {"La1": {"Vzz_1e21_V_per_m2": 4.98, "asymmetry": 0.76, "isotope": "139La", "quadrupole_coupling_size_MHz": 24.8, "highest_NQR_line_MHz": 4.99}, "La2": {"Vzz_1e21_V_per_m2": -3.39, "asymmetry": 0.66, "isotope": "139La", "quadrupole_coupling_size_MHz": 16.9, "highest_NQR_line_MHz": 3.45}, "Au": {"Vzz_1e21_V_per_m2": 47.6, "asymmetry": 0.11, "Vzz_axis": "at 90° to its shortest bond (to Ga)", "isotope": "197Au", "quadrupole_coupling_size_MHz": 629, "highest_NQR_line_MHz": 315}, "Ga": {"Vzz_1e21_V_per_m2": 4.0, "asymmetry": 0.07, "isotope": "69Ga", "quadrupole_coupling_size_MHz": 16.6, "highest_NQR_line_MHz": 8.29}}}, "structure": {"cell": {"a": 4.646, "b": 7.535, "c": 7.958}, "sites": [["La", "2a", 0, 0, 0], ["La", "2b", 0, 0.5, 0.0544], ["Au", "4d", 0, 0.2263, 0.3631], ["Ga", "4d", 0, 0.3093, 0.6962]], "relaxed_in": "r²SCAN", "starting_structure": "a calculated one, made by putting other elements into a structure from the Materials Project or the Crystallography Open Database and relaxing it with the learned potential PET-OMat"}, "ground_state": {"method": "r²SCAN", "program": "dft", "energy_above_hull_meV_per_atom": 0, "magnetic_order": "none"}, "notes_on_the_results": {"notes": ["Among the atoms of Au, Vzz lies along 2 different directions.", "By Löwdin's projections in the DFT code, Au's d orbitals hold 9.55 electrons, and dxy + dx²−y² − (dxz + dyz)/2 − dz² is −0.05, with z along the axis of Vzz. These counts move charge from anions to cations, so they compare only between sites with like neighbours, and to about 0.03 electron. A positive imbalance makes Vzz more positive, but uneven p orbitals, which aren't counted, often outweigh it.", "The gradient at Au is less sure than the known error says. Those of linear gold(I) were 11 to 38% too small, and those of square-planar gold(III) up to 1.9 mm/s off, most of all where the measured one is near zero.", "At La1, La2 and Ga, a coarser mesh of k-points may change the gradient by up to a quarter, or by 0.04 × 10²¹ V/m² where it is small."]}, "run_times": {"this_property": ["r²SCAN single point with electric field gradients (6 atoms, 2,880 k-points): 1.9 min on 4 vCPUs (Intel Xeon).", "r²SCAN single point with electric field gradients on a coarser k-mesh as a check (6 atoms, 1,440 k-points): 31 s on 4 vCPUs (AMD EPYC).", "r²SCAN single point (6 atoms, 720 k-points): 35 s on 4 vCPUs (AMD EPYC).", "Together these used 12 vCPU-minutes."]}}